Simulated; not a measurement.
{"formula": "TmNi4B", "space_group": "P6/mmm", "property": "orbital make-up of the electronic states", "method": {"name": "r²SCAN, with Löwdin's projections of the states", "program": "our DFT code", "known_error": "In our tests on 61 crystals, our DFT code and VASP agreed within 0.05 eV on a centre and 1 point on a share nine times in ten, but another choice of orbitals often changes a share by 10 to 60% of itself, and typically moves a centre by 0.1 eV, or by 0.3 for an early metal's d and 0.7 for a metal's p."}, "notes": ["Our DFT code projects the states on free atoms' orbitals, made orthogonal by Löwdin's method, and our own script averages over energy, so counts and shares are approximate.", "A shell's centre is the mean energy of the middle 80% of its filled states, over all its element's atoms, and its marks are the means around their 10% and 90% points. Its count includes its share of the bonds, so a formally empty shell has one too.", "Energies are from the Fermi level, and states are counted down to −12 eV, or −17 for Tm 5d and B 2p. A shell may have gaps between its marks, so its centre is a mean and needn't be a level. Weight in a distant band can pull a mark far out, and the centre too.", "Densities of states are of both spins, and are converged to about 5%, except beside narrow peaks and in dips. Those at the Fermi level are averaged over about 0.1 eV, so beside a steep edge they take in its tail.", "The rest of the states lies in shells that aren't named, such as most elements' outer s, or in no orbital, as between the atoms. Most metals' empty p shells aren't projected on, so their neighbours' counts and shares take in part of that weight.", "The d shell of Tm is wide enough to take in part of the neighbours' states, so its weight in the filled states and at the Fermi level can be too high.", "The remaining notes are on the crystal's structure and ground state.", "Tm is calculated as trivalent, with its 4f electrons held in the core, so their moment and levels are left out. Its PAW file is pslibrary's, regenerated with an added f projector that was set by agreement with VASP."], "structure": {"cell": {"a": 4.892, "c": 6.875}, "sites": [["Tm", "1a", 0, 0, 0], ["Tm", "1b", 0, 0, 0.5], ["Ni", "2c", "1/3", "2/3", 0], ["Ni", "6i", 0.5, 0, 0.2909], ["B", "2d", "1/3", "2/3", 0.5]], "relaxed_in": "r²SCAN", "starting_structure": "a measured one from the Crystallography Open Database"}, "values": {"filled_shells": {"Tm 5d": {"electrons_per_atom": 2.2, "centre_eV": -3.09, "lower_mark_eV": -6.7, "upper_mark_eV": -0.9}, "Ni 3d": {"electrons_per_atom": 8.8, "centre_eV": -2.2, "lower_mark_eV": -4.1, "upper_mark_eV": -0.7}, "B 2p": {"electrons_per_atom": 2.7, "centre_eV": -4.62, "lower_mark_eV": -7.0, "upper_mark_eV": -1.5}}, "states_at_the_fermi_level_per_eV_per_atom": 0.38, "mean_states_per_eV_per_atom_in_ranges_from_the_fermi_level": {"−1.5 to 0 eV": 1.32, "−0.3 to 0 eV": 0.39, "0 to 0.3 eV": 0.44, "0 to 1.5 eV": 0.5}, "shares_at_the_fermi_level_percent": {"Ni 3d": 62, "Tm 5d": 12, "B 2p": 10, "the rest": 16}, "states_at_the_fermi_level_per_eV_per_atom_of_its_element": {"Tm 5d": 0.27, "Ni 3d": 0.35, "B 2p": 0.23}}, "ground_state": {"method": "r²SCAN", "program": "our DFT code", "energy_above_hull_meV_per_atom": 0, "magnetic_order_without_4f_moments": "none"}, "notes_on_the_results": {"notes": ["Within 1.5 eV of the Fermi level the density of states, per eV and atom and averaged over about 0.1 eV, is highest (2.11) at the lower end of that range. Within 1.5 eV of the Fermi level it is lowest (0.37) at +0.80 eV."]}, "run_times": {"this_property": ["Our DFT code, r²SCAN single point with density of states (12 atoms, 405 k-points, 2,560-point k-mesh for the density of states): 18 s on 16 vCPUs (AMD EPYC)."]}}